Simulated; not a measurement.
{"formula": "MoCoP", "space_group": "P-62m", "property": "magnetocrystalline anisotropy and orbital moments", "method": {"name": "r²SCAN with spin–orbit coupling, in the projected form, by second variation, summed by tetrahedra, without the spins' canting", "program": "dft", "known_error": "On 20 ferromagnetic metals in our tests, given their measured structures and orders, it had the measured easy direction for 16 and the anisotropy constant within a factor of two for 10, but another order can reverse its sign. r²SCAN has no unique form for spins that can tilt. On 60 random magnets with small cells, in the DFT code but with smearing, older PAW data and coarser k-meshes, the spin–orbit part in its multicollinear form, which we trust less, differed from the projected form's by a median of 21%, and had the other sign for 6."}, "notes": ["The anisotropy is for 0 K, and includes the dipolar energy. We haven't tested the orbital moments against measurements.", "The remaining notes are on the crystal's structure and ground state.", "r²SCAN puts the magnetic metals Cr, Fe and Co too low in energy beside many of their compounds, so one that has been made can seem unstable, most of all where that element is among its competing phases."], "caution": "Some of these results are doubtful; see the notes after them.", "structure": {"cell": {"a": 5.759, "c": 3.749}, "sites": [["Mo", "3f", 0.4092, 0, 0], ["Co", "3g", 0.7438, 0, 0.5], ["P", "1a", 0, 0, 0], ["P", "2d", "1/3", "2/3", 0.5]], "relaxed_in": "r²SCAN", "starting_structure": "a calculated one from the Alexandria database"}, "values": {"anisotropy_constant_MJ_per_m3": -0.051, "anisotropy_energy_meV_per_magnetic_atom": -0.011, "easy_plane_at_right_angles_to": "c", "direction_is_clear_of_the_k_point_error": true, "spin_magnetisation_T": 0.07, "orbital_moments_μB": {"spins along c": {"Co": 0.008}, "spins along a": {"Co": 0.015}}}, "ground_state": {"method": "r²SCAN", "program": "dft", "energy_above_hull_meV_per_atom": 7, "magnetic_order": "ferromagnetic", "kind_of_order_is_decided_in_this_method": false}, "notes_on_the_results": {"notes": ["Spin–orbit coupling is added to the collinear state by second variation. In r²SCAN the spin moments within atomic spheres are Co 0.27 μB.", "The spins lie in the plane at right angles to c. Along c they cost 0.0114 meV per magnetic atom more, so K = −0.051 MJ/m³, to within about 0.024 from the k-points and how they are summed.", "In meV per magnetic atom, the energy along a less that along c is made of −0.0004 from spin–orbit coupling in second variation with smearing, −0.0108 from removing the smearing and −0.0002 from the dipolar fields between the atoms (without a sample's shape). Half the change in each element's spin–orbit energy is Mo +0.0099, Co −0.0085, P +0.0000. That splits what two elements cause together equally between them, and would add up to the first part if second order were exact. The shares leave out what removing the smearing adds, so they are at best a rough guide to which element causes the anisotropy.", "Orbital moments are means over a site's atoms, projected on orthogonalised (Löwdin) atomic orbitals, in second variation, and positive where parallel to the atom's spin.", "The anisotropy field 2|K|/M would be 1.76 T, but no field, magnetic hardness or energy product is given as a value where μ₀M is under 0.2 T.", "The elements' parts nearly cancel, so second variation may be far off a self-consistent result.", "The dipolar part is summed over the spin density of the run without spin–orbit coupling. It leaves out each atom's field on itself, taking an atom to be all the points that lie nearest to it.", "In its projected form, r²SCAN sees the spin density only along the direction that is being tested, so a tilt of the spins away from that direction has no exchange field. Symmetry lets the spins cant when they lie along some of these directions. The projected form leaves out the energy of that canting, which can exceed the whole anisotropy, and reverse its sign.", "By the DFT code's own check, second variation's spin–orbit part may be off even in sign, through terms of higher order in the coupling or too coarse a k-mesh.", "The finest k-mesh has 3,920 points. The directions' energies are summed on it by tetrahedra, which have no smearing but converge more slowly with the k-mesh. The density, the spin and orbital moments and the elements' shares have a Gaussian smearing of 0.1 eV. The PAW data and the cutoff, of 561 eV, are the defaults of the DFT code.", "The remaining notes are on the crystal's structure and ground state.", "The crystal lies 7 meV per atom above another structure of this formula, one from the Materials Project in space group Pnma.", "The magnetic order is undecided, since the lowest states are too close to rank with confidence. DFT often gives a metal weak moments that the real one lacks, so this one's may not be real."]}, "run_times": {"this_property": ["r²SCAN single point (9 atoms, 490 k-points, spin-polarised): 34 s on 4 vCPUs (Intel Xeon).", "NumPy and SciPy, dipolar sum over the spin density: 5 s on 4 vCPUs (Intel Xeon).", "r²SCAN single point with force-theorem magnetic anisotropy, continued from the converged state (9 atoms, 490 k-points, 3,920-point k-mesh for the non-self-consistent bands, spin-polarised): 4.0 min on 4 vCPUs (Intel Xeon).", "Together these used 19 vCPU-minutes."]}}